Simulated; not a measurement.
{"formula": "Hf3Ti2Sn3", "space_group": "P6_3/mcm", "property": "relaxed structure and formation energy", "method": {"name": "r²SCAN", "program": "dft", "known_error": "On alloys and other crystals with few anions or none in our tests, it missed measured formation enthalpies by 0.05 eV per atom and volumes by 1.5% on average. Its competing phases and elements may have used any of our builds. Put on one zero, their energies agreed within 0.13 meV per atom in nine of ten, but about one magnetic run in fifty ended in another state."}, "notes": ["A learned potential took the relaxation's first steps, and DFT finished it. No distortion of lower symmetry was looked for, except any that an order of spins or orbitals brings, so the crystal may be unstable against one.", "The values with spin–orbit coupling rest on a further run, with no atom moved. All the others leave it out.", "The hull is built from a list of measured and predicted phases of these elements, in the same method. Most of those were relaxed by a learned potential and then loosely by DFT, which in a few left the potential's cell as it was.", "In our tests the cohesive energies of 22 transition metals missed by 0.4 eV per atom on average, and a compound carries its elements' errors in proportion.", "The states at the Fermi level are averaged over about 0.1 eV.", "The formation energy is relative to hcp Hf, ω-Ti (lower in r²SCAN than its usual form) and grey Sn.", "Our list of phases has no other structure of this formula, so none was compared.", "r²SCAN puts grey tin, the reference for Sn, about 0.1 eV per atom too far below white tin, the metal (against the real difference in Mehl et al., arXiv:2010.07168). So a metal's formation energy can be about 0.1 eV too high for each Sn atom, as our fit to measured intermetallics also finds, with a wide scatter. That changes its energy above the hull only where elemental Sn is a competing phase."], "structure": {"cell": {"a": 8.252, "c": 5.533}, "sites": [["Hf", "6g", 0.2398, 0, 0.25], ["Ti", "4d", "1/3", "2/3", 0], ["Sn", "6g", 0.5996, 0, 0.25]], "relaxed_in": "r²SCAN", "before_relaxation": {"source": "a guess, made by putting other elements into another crystal's structure, and relaxing or resizing it with learned potentials", "space_group": "P6_3/mcm", "cell": {"a": 8.25, "c": 5.538}, "sites": [["Hf", "6g", 0.2352, 0, 0.25], ["Ti", "4d", "1/3", "2/3", 0], ["Sn", "6g", 0.5972, 0, 0.25]]}}, "values": {"formation_energy_eV_per_atom": -0.482, "energy_above_hull_meV_per_atom": 0, "cohesive_energy_eV_per_atom": 5.26, "band_gap_eV": 0.0, "states_at_fermi_level_per_eV_per_atom": 0.52, "unenhanced_sommerfeld_coefficient_mJ_per_K2_per_mol_of_atoms": 1.22, "density_g_per_cm3": 10.05, "volume_Å3_per_atom": 20.39, "magnetic_order": "none", "formation_energy_with_spin_orbit_eV_per_atom": -0.483, "band_gap_with_spin_orbit_eV": 0.0, "states_at_fermi_level_with_spin_orbit_per_eV_per_atom": 0.53, "dimensions_of_bonding": 3, "is_polar": false, "nearest_neighbours_Å": {"Ti–Ti": 2.77, "Ti–Sn": 2.87, "Hf–Sn": 2.88}, "neighbours": {"Hf": "5 Sn (2 at 2.88, 1 at 2.97 and 2 at 3.07 Å), 6 Hf (4 at 3.40 and 2 at 3.43 Å) and 4 Ti at 3.49 Å", "Ti": "2 Ti at 2.77 Å, 6 Sn at 2.87 Å and 6 Hf at 3.49 Å", "Sn": "4 Ti at 2.87 Å, 5 Hf (2 at 2.88, 1 at 2.97 and 2 at 3.07 Å) and 2 Sn at 3.22 Å"}, "lowest_mixture_of_other_formulas": [{"formula": "Hf5Ti5Sn6", "space_group": "Amm2", "share_of_atoms": 0.8, "formation_energy_eV_per_atom": -0.466, "structure_is_from": "Alexandria"}, {"formula": "Hf5Sn3", "space_group": "P6_3/mcm", "share_of_atoms": 0.2, "formation_energy_eV_per_atom": -0.433, "structure_is_from": "the Materials Project"}], "energy_above_that_mixture_meV_per_atom": -23}, "notes_on_the_results": {"notes": ["The relaxed crystal is itself among the listed phases, one built by analogy with a form of Hf₃Ti₂Ge₃.", "No lower state came from starting with parallel or opposed spins."]}, "run_times": {"relaxation_and_ground_state": ["The learned potential PET-MAD, first guess at the structure, which DFT may not use (16 atoms): 12 s on 4 vCPUs (AMD EPYC).", "r²SCAN single point, 10 runs (16 atoms): from 10 s (175 k-points, light settings) to 91 s (175 k-points, spin-polarised, light settings) on 4 vCPUs, summing to 6.3 min.", "r²SCAN single point, 3 runs (spin-polarised, light settings): from 11 s (16 atoms, 175 k-points) to 67 s (32 atoms, 100 k-points) on 16 vCPUs (Intel Xeon), summing to 2.3 min.", "r²SCAN relaxation (16 atoms, 175 k-points, 5 steps): 15 s on 16 vCPUs (Intel Xeon).", "r²SCAN single point with band energies (16 atoms, 175 k-points, bands at 78 k-points): 23 s on 16 vCPUs (Intel Xeon).", "r²SCAN single point with density of states (16 atoms, 96 k-points, 768-point k-mesh for the density of states): 17 s on 16 vCPUs (Intel Xeon).", "r²SCAN+SOC single point with density of states (16 atoms, 96 k-points, 768-point k-mesh for the density of states): 57 s on 16 vCPUs (Intel Xeon).", "Together these used 92 vCPU-minutes."]}}